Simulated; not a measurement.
{"formula": "CaAlSi2", "space_group": "P-3m1", "property": "orbital make-up of the electronic states", "method": {"name": "r²SCAN, with Löwdin's projections of the states", "program": "our DFT code", "known_error": "In our tests on 61 crystals, our DFT code and VASP agreed within 0.05 eV on a centre and 1 point on a share nine times in ten, but another choice of orbitals often changes a share by 10 to 60% of itself, and typically moves a centre by 0.1 eV, or by 0.3 for an early metal's d and 0.7 for a metal's p."}, "notes": ["Our DFT code projects the states on free atoms' orbitals, made orthogonal by Löwdin's method, and our own script averages over energy, so counts and shares are approximate.", "A shell's centre is the mean energy of the middle 80% of its filled states, over all its element's atoms, and its marks are the means around their 10% and 90% points. Its count includes its share of the bonds, so a formally empty shell has one too.", "Energies are from the Fermi level, and states are counted down to −17 eV. A shell may have gaps between its marks, so its centre is a mean and needn't be a level. Weight in a distant band can pull a mark far out, and the centre too.", "Densities of states are of both spins, and are converged to about 5%, except beside narrow peaks and in dips. Those at the Fermi level are averaged over about 0.1 eV, so beside a steep edge they take in its tail.", "The rest of the states lies in shells that aren't named, such as most elements' outer s, or in no orbital, as between the atoms. Most metals' empty p shells aren't projected on, so their neighbours' counts and shares take in part of that weight.", "The empty d shell of Ca is projected on for the shares, and not for the counts.", "The d shell of Ca is wide enough to take in part of the neighbours' states, so its weight at the Fermi level can be too high."], "values": {"filled_shells": {"Al 3p": {"electrons_per_atom": 2.0, "centre_eV": -4.65, "lower_mark_eV": -9.3, "upper_mark_eV": -1.6}, "Si 3p": {"electrons_per_atom": 3.4, "centre_eV": -3.12, "lower_mark_eV": -6.8, "upper_mark_eV": -1.0}}, "states_at_the_fermi_level_per_eV_per_atom": 0.16, "mean_states_per_eV_per_atom_in_ranges_from_the_fermi_level": {"−1.5 to 0 eV": 0.32, "−0.3 to 0 eV": 0.19, "0 to 0.3 eV": 0.13, "0 to 1.5 eV": 0.27}, "shares_at_the_fermi_level_percent": {"Si 3p": 44, "Ca 3d": 29, "Al 3p": 3, "the rest": 23}, "states_at_the_fermi_level_per_eV_per_atom_of_its_element": {"Ca 3d": 0.19, "Al 3p": 0.022, "Si 3p": 0.14}}, "structure": {"cell": {"a": 4.055, "c": 11.838}, "sites": [["Ca", "2c", 0, 0, 0.1983], ["Al", "2d", "1/3", "2/3", 0.4235], ["Si", "2d", "1/3", "2/3", 0.0315], ["Si", "2d", "1/3", "2/3", 0.6421]], "relaxed_in": "r²SCAN", "starting_structure": "a calculated one, made by putting other elements into a structure from the Materials Project or the Crystallography Open Database and relaxing it with the learned potential PET-OMat"}, "ground_state": {"method": "r²SCAN", "program": "our DFT code", "energy_above_hull_meV_per_atom": 25, "magnetic_order": "none"}, "notes_on_the_results": {"notes": ["Within 1.5 eV of the Fermi level the density of states, per eV and atom and averaged over about 0.1 eV, is highest (0.62) at the upper end of that range. Within 1.5 eV of the Fermi level it is lowest (0.12) at +0.30 eV."]}, "run_times": {"this_property": ["Our DFT code, r²SCAN single point with density of states, 2 runs (8 atoms, 300 k-points, 2,166-point k-mesh for the density of states): 8 to 10 s each on 16 vCPUs (AMD EPYC).", "Of these, the runs added for the analysis of the shells (methods run: r²SCAN) used 2.7 vCPU-minutes.", "Of these, the runs added for the analysis of the Fermi level (methods run: r²SCAN) used 2.1 vCPU-minutes.", "A calculation may also rest on runs that weren't added for it."]}}